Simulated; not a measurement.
{"formula": "YScAl6", "space_group": "P-6m2", "property": "relaxed structure and formation energy", "method": {"name": "r²SCAN", "program": "dft", "known_error": "On alloys and other crystals with few anions or none in our tests, it missed measured formation enthalpies by 0.05 eV per atom and volumes by 1.5% on average. Its competing phases and elements may have used any of our builds. Put on one zero, their energies agreed within 0.13 meV per atom in nine of ten, but about one magnetic run in fifty ended in another state."}, "notes": ["A learned potential took the relaxation's first steps, and DFT finished it. No distortion of lower symmetry was looked for, except any that an order of spins or orbitals brings, so the crystal may be unstable against one.", "The hull is built from a list of measured and predicted phases of these elements, in the same method. Most of those were relaxed by a learned potential and then loosely by DFT, which in a few left the potential's cell as it was.", "In our tests the cohesive energies of 22 transition metals missed by 0.4 eV per atom on average, and a compound carries its elements' errors in proportion.", "The states at the Fermi level are averaged over about 0.1 eV.", "A label such as Al1 counts that element's sites, in the structure's order.", "The formation energy is relative to hcp Y (ferromagnetic in r²SCAN, unlike the real metal; the moments lower that metal by about 40 meV per Y atom), hcp Sc (ferromagnetic in r²SCAN, unlike the real metal; the moments lower that metal by about 40 meV per Sc atom) and fcc Al.", "Our list of phases has no other structure of this formula, so none was compared."], "values": {"formation_energy_eV_per_atom": -0.427, "energy_above_hull_meV_per_atom": 47, "cohesive_energy_eV_per_atom": 4.14, "band_gap_eV": 0.0, "states_at_fermi_level_per_eV_per_atom": 0.39, "unenhanced_sommerfeld_coefficient_mJ_per_K2_per_mol_of_atoms": 0.92, "density_g_per_cm3": 3.33, "volume_Å3_per_atom": 18.43, "magnetic_order": "none", "dimensions_of_bonding": 3, "is_polar": false, "nearest_neighbours_Å": {"Al–Al": 2.7, "Sc–Al": 2.98, "Y–Al": 3.02}, "neighbours": {"Y": "12 Al (6 at 3.02 and 6 at 3.05 Å) [anticuboctahedron]", "Sc": "12 Al (6 at 2.98 and 6 at 3.05 Å) [anticuboctahedron]", "Al1": "8 Al (4 at 2.79, 2 at 2.80 and 2 at 3.28 Å), 2 Sc at 2.98 Å and 2 Y at 3.05 Å [anticuboctahedron]", "Al2": "6 Al (2 at 2.70 and 4 at 2.79 Å), 2 Y at 3.02 Å and 2 Sc at 3.05 Å"}, "lowest_mixture_of_other_formulas": [{"formula": "ScAl3", "space_group": "Pm-3m", "share_of_atoms": 0.5, "formation_energy_eV_per_atom": -0.481, "structure_is_from": "the Materials Project"}, {"formula": "YAl3", "space_group": "P6_3/mmc", "share_of_atoms": 0.5, "formation_energy_eV_per_atom": -0.468, "structure_is_from": "the Materials Project"}], "energy_above_that_mixture_meV_per_atom": 47}, "structure": {"cell": {"a": 6.087, "c": 4.594}, "sites": [["Y", "1a", 0, 0, 0], ["Sc", "1d", "1/3", "2/3", 0.5], ["Al", "3j", 0.5132, 0.4868, 0], ["Al", "3k", 0.8146, 0.1854, 0.5]], "relaxed_in": "r²SCAN", "before_relaxation": {"source": "a calculated one from the Open Quantum Materials Database", "space_group": "P-6m2", "cell": {"a": 6.103, "c": 4.622}, "sites": [["Y", "1a", 0, 0, 0], ["Sc", "1d", "1/3", "2/3", 0.5], ["Al", "3j", 0.5122, 0.4878, 0], ["Al", "3k", 0.8153, 0.1847, 0.5]]}}, "notes_on_the_results": {"notes": ["No lower state came from starting with parallel or opposed spins."]}, "run_times": {"relaxation_and_ground_state": ["The learned potential PET-MAD, first guess at the structure, which DFT may not use (8 atoms): 10 s on 4 vCPUs (AMD EPYC).", "r²SCAN single point, 6 runs: from 7 s (8 atoms, 288 k-points, light settings) to 23 s (16 atoms, 144 k-points, spin-polarised, light settings) on 4 vCPUs (AMD EPYC), summing to 74 s.", "r²SCAN single point, 2 runs (16 atoms, 144 k-points, spin-polarised, light settings): 11 to 13 s each on 16 vCPUs (AMD EPYC).", "r²SCAN relaxation (8 atoms, 288 k-points, 4 steps): 13 s on 4 vCPUs (AMD EPYC).", "r²SCAN relaxation (8 atoms, 704 k-points, 4 steps): 7 s on 16 vCPUs (AMD EPYC).", "r²SCAN single point with band energies (8 atoms, 441 k-points, bands at 148 k-points): 11 s on 4 vCPUs (AMD EPYC).", "Together these used 15 vCPU-minutes."]}}